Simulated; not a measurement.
{"formula": "CsUNbO6", "space_group": "P2_1/c", "property": "refractive index and optical absorption", "method": {"name": "r²SCAN with spin–orbit coupling, by independent particles, with the shift that would give HSE06's gap without the coupling, and without excitons, local fields or phonons", "program": "dft", "known_error": "In our tests it missed 15 measured gaps of compounds of Tl, Pb or Bi by 0.4 eV on average, mostly too low, and eight refractive indices were 4% too high."}, "notes": ["Each transition is smeared by 0.1 eV, which limits how well an onset is placed.", "The onsets share the error of HSE06's gap.", "The remaining notes are on the crystal's structure and ground state.", "Where empty 5f levels set the gap, that in r²SCAN can be far narrower than a hybrid functional's, and we haven't tested it against measurement.", "With spin–orbit coupling a gap in r²SCAN is usually too narrow, so it needn't be nearer the real one than the gap without."], "caution": "Some of these results are doubtful; see the notes after them.", "structure": {"cell": {"a": 7.577, "b": 8.729, "c": 10.703, "beta": 104.61}, "sites": [["Cs", "4e", 0.0384, 0.2262, 0.3585], ["U", "4e", 0.4872, 0.0177, 0.1784], ["Nb", "4e", 0.3865, 0.6504, 0.9444], ["O", "4e", 0.1515, 0.6329, 0.9288], ["O", "4e", 0.2469, 0.0604, 0.1262], ["O", "4e", 0.2723, 0.0222, 0.7676], ["O", "4e", 0.425, 0.7126, 0.7795], ["O", "4e", 0.4655, 0.0585, 0.3895], ["O", "4e", 0.4646, 0.6473, 0.5052]], "relaxed_in": "r²SCAN", "starting_structure": "a measured one from the Crystallography Open Database"}, "values": {"refractive_index_at_long_wavelengths": 1.83, "electronic_permittivity": 3.36, "refractive_index_at_589_nm": 1.87, "refractive_index_at_589_nm_by_polarisation": {"along b": 1.84, "nearly perpendicular to the ab plane": 1.86, "at 4° from a": 1.91}, "birefringence_at_long_wavelengths": 0.082, "birefringence_at_589_nm": 0.07, "abbe_number": 29, "onset_of_direct_absorption_at_1_per_μm_eV": 3.86, "onset_above_band_gap_eV": 0.1, "onset_of_direct_absorption_at_10_per_μm_eV": 4.6, "direct_absorption_at_589_nm_per_μm": 0, "efficiency_of_an_ideal_solar_cell_0.5_μm_thick_by_direct_absorption_percent": 0.2}, "ground_state": {"method": "r²SCAN", "program": "dft", "energy_above_hull_meV_per_atom": 0, "magnetic_order": "none"}, "notes_on_the_results": {"notes": ["Every transition is moved up by 1.61 eV, which without the coupling would make the least direct gap 4.28 eV, as in HSE06. The coupling narrows r²SCAN's least direct gap by 0.51 eV, to 2.16 eV, which the shift makes 3.77 eV. It narrows r²SCAN's band gap by 0.51 eV, and the same change turns the 4.27 eV in HSE06 into 3.77 eV.", "Some polarisation reaches 1 per μm at 3.83 eV, and at 4.46 eV all of them do, a spread of 0.63 eV. The first polarisation lies along c and the last perpendicular to the bc plane, 90° apart.", "Up to 11 eV, the mean ε₂, smoothed by 0.1 eV, has peaks of 1.4 at 4.9 eV, 1.3 at 5.6 eV, 3.8 at 8.5 eV and 3.5 at 10.5 eV.", "Without the coupling, by the same functional and shift, absorption would reach 1 per μm at 4.29 eV, which is 0.02 eV above its band gap of 4.27 eV; the spread between polarisations would be 0.42 eV; the index at 589 nm would be 1.87; the Abbe number would be 30.3; a film's efficiency would be 0.0%.", "With an empty 5f shell, the real absorption can begin far under HSE06's gap. UO₃'s begins about 1 eV under it (Wei et al., Chem. Sci. 16, 6744, 2025), and uranyl salts absorb from 2.5 eV (Skrodzki et al., Sci. Rep. 8, 11629, 2018), though our HSE06 gives UO₂F₂ a gap of 5.0 eV. r²SCAN misplaces the f levels of uranium, so the transitions from or to them are unreliable.", "A uranyl group also absorbs light from about 2.5 eV (Skrodzki et al., 2018, Sci. Rep. 8, 11629), by an excitation within the group, which a band gap leaves out.", "HSE06's own gap with the coupling is 3.91 eV, where this spectrum takes 3.77.", "The remaining notes are on the crystal's structure and ground state.", "The ground state's band edges weren't searched for again with spin–orbit coupling, so its gap with that may be too wide."]}, "run_times": {"this_property": ["r²SCAN single point (36 atoms, 18 k-points): 30 s on 4 vCPUs (AMD EPYC).", "HSE06 single point with band energies (36 atoms, 18 k-points, bands at 6 k-points): 2.9 min on 32 vCPUs (AMD EPYC).", "r²SCAN+SOC single point with band energies (36 atoms, 18 k-points, with a search for the band edges over many further k-points): 44 s on 16 vCPUs (AMD EPYC).", "r²SCAN+SOC single point with independent-particle optics (36 atoms, 24 k-points, 192-point k-mesh for the optics, 402 empty bands): 72 min on 32 vCPUs (AMD EPYC).", "r²SCAN single point with independent-particle optics, 2 runs (36 atoms, 24 k-points, 345 bands): 70 s (12-point k-mesh for the optics, k·p interpolation between the k-points) and 84 s (192-point k-mesh for the optics) on 16 vCPUs (AMD EPYC).", "Together these used 41 vCPU-hours."]}}